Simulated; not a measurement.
{"formula": "VWMoMn", "space_group": "F-43m", "property": "relaxed structure and formation energy", "method": {"name": "r²SCAN", "program": "dft", "known_error": "On magnetic metals in our tests, it missed measured formation enthalpies by 0.08 eV per atom and volumes by 2% on average. Its competing phases and elements may have used any of our builds. Put on one zero, their energies agreed within 0.13 meV per atom in nine of ten, but about one magnetic run in fifty ended in another state."}, "notes": ["A learned potential took the relaxation's first steps, and DFT finished it. No distortion of lower symmetry was looked for, except any that an order of spins or orbitals brings, so the crystal may be unstable against one.", "The values with spin–orbit coupling rest on a further run, with no atom moved and the spins started along c. All the others leave it out.", "The hull is built from a list of measured and predicted phases of these elements, in the same method. Most of those were relaxed by a learned potential and then loosely by DFT, which in a few left the potential's cell as it was.", "In our tests the cohesive energies of 22 transition metals missed by 0.4 eV per atom on average, and a compound carries its elements' errors in proportion.", "The states at the Fermi level are averaged over about 0.1 eV.", "Our list of phases has no other structure of this formula, so none was compared.", "r²SCAN can give a metal moments that are too large, or that the real one lacks, and can choose the wrong order."], "values": {"formation_energy_eV_per_atom": -0.014, "energy_above_hull_meV_per_atom": 105, "cohesive_energy_eV_per_atom": 5.39, "band_gap_eV": 0.0, "states_at_fermi_level_per_eV_per_atom": 0.63, "unenhanced_sommerfeld_coefficient_mJ_per_K2_per_mol_of_atoms": 1.47, "density_g_per_cm3": 11.15, "volume_Å3_per_atom": 14.36, "magnetic_order": "ferrimagnetic", "kind_of_order_is_decided_in_this_method": true, "net_moment_μB_per_formula_unit": 0.52, "formation_energy_with_spin_orbit_eV_per_atom": -0.008, "band_gap_with_spin_orbit_eV": 0.0, "states_at_fermi_level_with_spin_orbit_per_eV_per_atom": 0.63, "dimensions_of_bonding": 3, "is_polar": false, "nearest_neighbours_Å": {"V–Mn": 2.65, "V–Mo": 2.65, "W–Mo": 2.65}, "neighbours": {"V": "4 Mo at 2.65 Å, 4 Mn at 2.65 Å and 6 W at 3.06 Å", "W": "4 Mo at 2.65 Å, 4 Mn at 2.65 Å and 6 V at 3.06 Å", "Mo": "4 V at 2.65 Å, 4 W at 2.65 Å and 6 Mn at 3.06 Å", "Mn": "4 V at 2.65 Å, 4 W at 2.65 Å and 6 Mo at 3.06 Å"}, "lowest_mixture_of_other_formulas": [{"formula": "V2W3Mo4", "space_group": "P-3m1", "share_of_atoms": 0.504, "formation_energy_eV_per_atom": -0.103, "structure_is_by_analogy": true}, {"formula": "VMn2", "space_group": "I4/mmm", "share_of_atoms": 0.375, "formation_energy_eV_per_atom": -0.161, "structure_is_by_analogy": true}, {"formula": "VW7", "space_group": "P4/mmm", "share_of_atoms": 0.069, "formation_energy_eV_per_atom": -0.056, "structure_is_from": "OQMD"}, {"formula": "VW5Mo6", "space_group": "Immm", "share_of_atoms": 0.052, "formation_energy_eV_per_atom": -0.048, "structure_is_from": "Alexandria"}], "energy_above_that_mixture_meV_per_atom": 105}, "structure": {"cell": {"a": 6.125}, "sites": [["V", "4a", 0, 0, 0], ["W", "4b", 0.5, 0.5, 0.5], ["Mo", "4c", 0.25, 0.25, 0.25], ["Mn", "4d", 0.75, 0.75, 0.75]], "relaxed_in": "r²SCAN", "before_relaxation": {"source": "a calculated one from the Alexandria database", "space_group": "F-43m", "cell": {"a": 6.083}, "sites": [["V", "4a", 0, 0, 0], ["W", "4b", 0.5, 0.5, 0.5], ["Mo", "4c", 0.25, 0.25, 0.25], ["Mn", "4d", 0.75, 0.75, 0.75]]}}, "notes_on_the_results": {"notes": ["The formation energy is relative to bcc V, bcc W, bcc Mo and antiferromagnetic δ-Mn (lower in r²SCAN than its usual form)."]}, "run_times": {"relaxation_and_ground_state": ["The learned potential PET-OMat, first guess at the structure, which DFT may not use (4 atoms): 9 s on 4 vCPUs (AMD EPYC).", "r²SCAN single point, 2 runs (4 atoms, spin-polarised): 14 s (6×6×6 k-mesh) and 62 s (8×8×8 k-mesh, light settings) on 4 vCPUs (Intel Xeon).", "r²SCAN relaxation, 3 runs (4 atoms): from 13 s (9×9×9 k-mesh, 5 steps) to 26 s (16×16×16 k-mesh, 4 steps) on 4 vCPUs (Intel Xeon), summing to 58 s.", "r²SCAN relaxation (4 atoms, 15×15×15 k-mesh, spin-polarised, 3 steps): 16 s on 16 vCPUs (Intel Xeon).", "r²SCAN single point, 13 runs (light settings): from 5 s (4 atoms, 8×8×8 k-mesh) to 48 s (16 atoms, 128 k-points, spin-polarised) on 4 vCPUs (Intel Xeon), summing to 3.9 min.", "r²SCAN single point with band energies (4 atoms, 15×15×15 k-mesh, bands at 132 k-points, spin-polarised): 31 s on 4 vCPUs (Intel Xeon).", "r²SCAN single point with density of states (4 atoms, 13×13×13 k-mesh, spin-polarised): 23 s on 4 vCPUs (Intel Xeon).", "r²SCAN+SOC single point with density of states (4 atoms, 13×13×13 k-mesh): 38 s on 16 vCPUs (Intel Xeon).", "Together these used 43 vCPU-minutes."]}}